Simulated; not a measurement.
{"formula": "CuGaS2", "space_group": "I-42d", "property": "surface energy and band edges", "of": {"face": "(1 1 0)", "termination": "CuGaS2, with CuGaS2 at 1.88 Å beneath it as cut"}, "method": {"name": "r²SCAN on a slab, with HSE06 for the band edges that are marked so", "program": "dft", "known_error": "In our tests on ten faces, ionisation energies were on average 0.4 eV off in HSE06 and 0.8 in r²SCAN, and up to 1.1 and 1.7 too low (MgO), and seven faces' affinities 0.3 and 0.4 eV off on average, and up to 0.9 and 1.2; the surface energy is untested."}, "notes": ["The cut breaks 5.1 Cu–S (2.29 Å) and 5.1 Ga–S (2.29 Å) bonds per nm², for the two new faces together.", "The slab is bare and stoichiometric. A learned potential (PET-OMat) chose its cut and starting positions, from which r²SCAN relaxed it, with its middle held. A reconstruction may have been missed.", "The remaining notes are on the crystal's structure and ground state.", "r²SCAN puts Cu's and Ag's filled d levels too high, so such a compound's gap is typically 0.6 to 1.1 eV too narrow, and can close."], "structure": {"cell": {"a": 5.319, "c": 10.513}, "sites": [["Cu", "4a", 0, 0, 0], ["Ga", "4b", 0, 0, 0.5], ["S", "8d", 0.2501, 0.25, 0.125]], "relaxed_in": "r²SCAN", "starting_structure": "a measured one from the Crystallography Open Database", "slab": {"atoms": 40, "thickness_A": 18.8, "surface_cell": {"a": 6.46, "b": 6.46, "gamma": 108.8}}}, "values": {"surface_energy_J_per_m2": 0.55, "ionisation_energy_eV": 5.33, "electron_affinity_eV": 4.08, "ionisation_energy_hse06_eV": 6.0, "electron_affinity_hse06_eV": 3.85, "gap_at_face_eV": 1.25, "tensile_surface_stress_averaged_over_directions_N_per_m": 0.4, "outer_atoms_move_out_from_slab_middle_A": {"S": {"least": 0.01, "greatest": 0.32}, "Ga": -0.51, "Cu": -0.49}}, "ground_state": {"method": "r²SCAN", "program": "dft", "energy_above_hull_meV_per_atom": 0, "magnetic_order": "none"}, "run_times": {"this_property": ["The learned potential PET-OMat, first guess at the structure, which DFT may not use (8 atoms): 7 s on 4 vCPUs (AMD EPYC).", "The learned potential PET-OMat, screening and relaxations of candidate slabs, 3 runs (at most 128 atoms): from 40 s (1 face) to 5.0 min (13 faces) on 16 vCPUs, summing to 6.5 min.", "r²SCAN relaxation in a fixed cell, 6 runs (cell with vacuum): from 46 s (24 atoms, 12 k-points, 6 steps) to 12 min (72 atoms, 8 k-points, 5 steps) on 16 vCPUs (AMD EPYC), summing to 20 min.", "r²SCAN single point, 7 runs: from 5 s (8 atoms, 96 k-points) to 67 s (48 atoms, 3 k-points, cell with vacuum) on 4 vCPUs (AMD EPYC), summing to 2.5 min.", "r²SCAN single point, 6 runs (cell with vacuum): from 13 s (24 atoms, 16 k-points) to 1.9 min (72 atoms, 8 k-points) on 16 vCPUs (AMD EPYC), summing to 5.2 min.", "r²SCAN single point with band energies, 3 runs (cell with vacuum): from 73 s (40 atoms, 16 k-points, bands at 20 k-points) to 12 min (72 atoms, 8 k-points, bands at 18 k-points) on 16 vCPUs (AMD EPYC), summing to 15 min.", "r²SCAN single point with band energies, 2 runs (8 atoms, bands at 1 k-point): 3 s (75 k-points) and 4 s (5×5×5 k-mesh) on 4 vCPUs (AMD EPYC).", "HSE06 single point, 4 runs: from 55 s (8 atoms, 5×5×5 k-mesh) to 27 min (48 atoms, 3 k-points, cell with vacuum) on 16 vCPUs, summing to 34 min.", "Together these used 22 vCPU-hours.", "These runs were for 3 cuts of its faces together."]}}